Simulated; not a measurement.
{"subject": "InAs with Se on 6.25% of the As sites (1.1×10²¹ cm⁻³)", "series": ["Dopants on 6.25% of the As sites of InAs (1.1×10²¹ cm⁻³)", "Se on As in InAs"], "host": {"name": "InAs", "space_group": "F-43m", "conventional_vectors_ang": {"a": [6.082, 0.0, 0.0], "b": [0.0, 6.082, 0.0], "c": [0.0, 0.0, 6.082]}, "about": "Its lattice was relaxed beforehand in our DFT code, with r²SCAN+rVV10.", "conduction_edge_at": "Γ", "valence_edge_at": "Γ"}, "cell": {"about": "One neutral dopant in a periodic cell with the undoped lattice, so the dopants form an ordered array, all of them substitutional, with no pairs, clusters or compensating defects. It doesn't show whether so much can be dissolved, or how much of it would be active in a real sample. In particular, one neutral dopant can't form a negative DX centre by taking another's electron.", "formula": "In16As15Se", "nearest_dopants_apart_ang": 10.5, "vectors_ang": [[-6.082, 6.082, 6.082], [6.082, -6.082, 6.082], [6.082, 6.082, -6.082]]}, "structure": {"method": "r²SCAN in VASP 6.6.1 (our patched build), on a k-mesh of 3×3×3, through Γ, with our own optimiser. PBEsol first relaxed 6 starts with no symmetry in a cell of 64 atoms: the dopant on its site, with its neighbours moved out or in, with a bond broken in either of two ways, and shaken. r²SCAN then relaxed the lowest few there, each with the symmetry that it nearly had, and the best once more with no symmetry and a bond stretched. The lowest, and up to three others that might be lower at this concentration, were then relaxed in this cell. A form with less symmetry is taken only if it's lower by about 0.03 eV. In r²SCAN, a dopant whose valence differs from the replaced atom's began with a moment, and unless one is given lost it, or was lower without it. A hybrid's own relaxation, which wasn't run, might trap a carrier that this leaves free.", "site": "As site, beside 4 In", "point_group": "-43m", "keeps_the_site's_symmetry": true, "dopant's_move_ang": 0.0, "bonds_ang": ["In 2.732", "In 2.732", "In 2.732", "In 2.732"], "the_replaced_atom's_bonds_ang": ["In 2.634", "In 2.634", "In 2.634", "In 2.634"], "atoms_near_the_dopant_ang": ["Se 0.000 0.000 0.000", "In -1.578 1.577 1.577", "In -1.577 -1.577 -1.578", "In 1.577 -1.578 1.577", "In 1.578 1.578 -1.578"]}, "lattice_strain": {"method": "r²SCAN in VASP 6.6.1 (our patched build): the doped cell's stress, less the undoped cell's and corrected for the plane waves' cutoff and the forces left on its atoms, over the host's stiffness. This is the strain that would free the cell, to first order, averaged over the dopant's orientations. It includes the free carriers' own effect. The bands below are at the undoped lattice, and the gap's further change is the undoped host's under this strain, in r²SCAN.", "known_error": "Against measured lattices, for 17 dopants in Si, Ge, diamond, GaAs, GaSb and two oxides, the median error in the strain over the dopants' density was 0.25 Å³, or 9%, with every sign right, which passed our check. In those oxides, Nb's in SrTiO₃ was 1% too large, and Sn's in In₂O₃ 37% too small. It has no layered host. ", "mean_linear_strain_percent": 0.435, "linear_strain_over_the_dopants'_density_ang3": 3.92, "gap's_further_change_eV": -0.072}, "bands": {"method": "Each method is a self-consistent run in VASP 6.6.1 (our patched build) on the structure above, with a Gaussian smearing of 0.08 eV and no spin–orbit coupling. Our own script unfolds its orbitals by projecting them on the host's Bloch states. A doped cell's band edge is where most of the weight of the host's edge state has gone, so the dopant's own states may lie in the gap beyond it. Where the dopant splits degenerate states, an edge or valley is the mean of those that fold onto one k-point of the cell. Changes are from the same cell with no dopant, and an edge's own shift is against the mean potential at the cores of the host's atoms beyond the dopant's neighbours. A share on an atom is that of the weight within all the atoms' spheres. Carriers count as free where over half of their orbital (or 35%, if that gives a whole number of them) lies on the host's few states nearest the edge, or nearly all on its nearest dozen, and the edge itself holds some. Two filled orbitals that share one such state evenly count as one. The plane waves reach 330 eV, with the PAW files As_GW, In_d_GW and Se_GW. The undoped host's Fermi surface for that many carriers comes from fine k-meshes of its primitive cell, in the same method, at 0 K, and gives the rigid bands' values. The unfolded band's shift and slope at 4 pairs of k-points then give the values with the dopant, and those with the same carriers in a uniform background in its place. Those points lie away from the array's Bragg planes, on HSE06's surface for the nearest of 0.5, 1, 2 or 3 carriers in the cell. An ordered array also slows an orbital just by mixing in the host's states that it folds nearby, as a random alloy wouldn't. So the slope is divided by that which the same mixture of up to 14 of the nearest would have in the rigid bands. The Fermi level and the edges keep the array's repulsion between those states, except among nearly level ones, whose mean is taken. The optical mass is ne²/ε₀ωp², with ωp unscreened, so a measured plasma edge lies lower by about √ε∞. It has no enhancement by phonons. None of these functionals has the carriers' dynamical screening, which narrows a real doped crystal's gap, and only the hybrid has part of their exchange. The absorption edge is the lowest vertical transition that the carriers don't block, whether or not it's allowed, with no excitons or band tails. The band that holds no carriers is taken to shift as its edge does. The array folds host states near the conduction edge onto each other, and the dopant's self-consistent potential mixes them. The scattering potential is the root-mean-square matrix element between those that first become nearly level, about 1.19 eV from the edge and 1.03 Å⁻¹ apart, times the cell's volume. Where a second band is nearly level at the same wavevector, the mean includes the element with it too, which may be zero by symmetry. In the Born approximation the rate of scattering between them goes as its square. It isn't a mobility, and says nothing of scattering between other states. It's left out where the dopant mixes them strongly with further levels.", "known_error": "The masses missed our check against measured plasma energies: for 10 pairs of host and dopant, HSE06's median error was 32%, and the meta-GGAs' 19 to 34%. In HSE06, Mo in In₂O₃ got no mass, and counts as a miss. P in Ge was within 1%, Sn in In₂O₃ about 10% too light, C in GaAs 45% too heavy, and Nb in SrTiO₃ 65% too light. Two labs' masses for Al in ZnO themselves differ by a factor of 1.8. The rise of the absorption edge, or of the Fermi level over the valence edge, missed our check: for 10 donors in oxides and GaN, HSE06's was always above the measured one, by a median of 0.24 eV, or 82%, and the meta-GGAs' by 0.23 to 0.29 eV. It had the right order in 39 of the 41 pairs of one lab's samples that differ by over 0.05 eV. The gap's narrowing by carriers missed our check: for Si in β-Ga₂O₃ and Zn in GaAs, HSE06 gave only about 12% of that inferred from measurements, and the meta-GGAs about 5%. In our tests on F in ZnO and Al in Si, a cutoff of 620 eV with finer grids moved the meta-GGAs' change of gap, Fermi level and mass by at most 1%. For Al in 54 atoms of Si, a finer k-mesh moved HSE06's by 3%, 1% and under 1%. The array's shape matters. For 147 dopants in two shapes of cell, scaled to one concentration, r²SCAN's change of gap differed by a median of 0.012 eV (28% of it), and for one in ten by over 0.04 eV, or more than its own size. Between two shapes of cell, for 120 donors and acceptors in r²SCAN, the dopant's effect on the Fermi level differed by a median of 0.006 eV (2% of its depth), and for one in ten by over 0.04 eV (9%). Its effect on the mass differed by under 4% of the mass for nine in ten. ", "HSE06, a screened hybrid": {"k_mesh": "2×2×2, shifted off Γ", "spin": "It was run without spin.", "outcome": "Each dopant gives 1 free electron to the host's conduction band, or 1.1×10²¹ cm⁻³.", "undoped_gap_eV": 0.377, "gap_change_eV": -0.049, "conduction_edge": {"shift_eV": -0.171, "weight_kept_percent": 99, "on_the_dopant_percent": 2.4}, "valence_edge": {"shift_eV": -0.122, "weight_kept_percent": 97, "on_the_dopant_percent": 2.9}, "free_electrons": {"with_the_dopant": {"fermi_level_above_the_conduction_edge_eV": 1.508, "fermi_level_above_the_valence_edge_eV": 1.836, "absorption_edge's_rise_eV": 1.568, "optical_mass_in_electron_masses": 0.247, "unscreened_plasma_energy_eV": 2.49}, "undoped_in_a_uniform_background": {"gap_change_eV": -0.055, "fermi_level_above_the_conduction_edge_eV": 1.519, "absorption_edge's_rise_eV": 1.573, "optical_mass_in_electron_masses": 0.246, "unscreened_plasma_energy_eV": 2.49}, "undoped_with_rigid_bands": {"fermi_level_above_the_conduction_edge_eV": 1.501, "absorption_edge's_rise_eV": 1.61, "optical_mass_in_electron_masses": 0.247, "unscreened_plasma_energy_eV": 2.49, "states_at_the_fermi_level_per_eV_cm3": 5e+21}}, "band_at_the_fermi_surface": {"slope_over_the_undoped_band's": 1.0, "at_each_pair_of_k_points": [0.98, 1.01, 1.0, 1.0], "with_only_the_seven_nearest_put_down_to_the_array": 0.99, "with_the_array's_own_slowing": 0.97, "weight_kept_percent": 95, "on_the_dopant_percent": 4.1, "mostly_in_its_shell": "s", "on_the_replaced_atom_when_undoped_percent": 3.0}, "scattering_potential_for_electrons_eV_ang3": 42.0}, "r²SCAN, a meta-GGA": {"k_mesh": "6×6×6, shifted off Γ", "spin": "It was run without spin.", "outcome": "Each dopant gives 1 free electron to the host's conduction band, or 1.1×10²¹ cm⁻³.", "gap_change_eV": -0.014, "conduction_edge": {"shift_eV": -0.137, "weight_kept_percent": 99, "on_the_dopant_percent": 2.1}, "valence_edge": {"shift_eV": -0.123, "weight_kept_percent": 97, "on_the_dopant_percent": 2.9}, "free_electrons": {"with_the_dopant": {"fermi_level_above_the_conduction_edge_eV": 1.441, "fermi_level_above_the_valence_edge_eV": 1.555, "absorption_edge's_rise_eV": 1.527, "optical_mass_in_electron_masses": 0.255, "unscreened_plasma_energy_eV": 2.45}, "undoped_in_a_uniform_background": {"gap_change_eV": -0.015, "fermi_level_above_the_conduction_edge_eV": 1.451, "absorption_edge's_rise_eV": 1.536, "optical_mass_in_electron_masses": 0.254, "unscreened_plasma_energy_eV": 2.45}, "undoped_with_rigid_bands": {"fermi_level_above_the_conduction_edge_eV": 1.45, "absorption_edge's_rise_eV": 1.55, "optical_mass_in_electron_masses": 0.254, "unscreened_plasma_energy_eV": 2.46, "states_at_the_fermi_level_per_eV_cm3": 5.3e+21}, "rigid_bands'_change_with_spin_orbit_coupling": {"fermi_level's_depth_eV": -0.004, "optical_mass_percent": 0}}, "band_at_the_fermi_surface": {"slope_over_the_undoped_band's": 1.0, "at_each_pair_of_k_points": [0.97, 1.0, 1.0, 1.0], "with_only_the_seven_nearest_put_down_to_the_array": 0.99, "with_the_array's_own_slowing": 0.97, "weight_kept_percent": 95, "on_the_dopant_percent": 3.9, "mostly_in_its_shell": "s", "on_the_replaced_atom_when_undoped_percent": 2.8}, "scattering_potential_for_electrons_eV_ang3": 39.0}, "TASK, a meta-GGA made for band gaps": {"k_mesh": "6×6×6, shifted off Γ", "spin": "It was run without spin.", "outcome": "Each dopant gives 1 free electron to the host's conduction band, or 1.1×10²¹ cm⁻³.", "gap_change_eV": -0.024, "conduction_edge": {"shift_eV": -0.154, "weight_kept_percent": 99, "on_the_dopant_percent": 2.5}, "valence_edge": {"shift_eV": -0.13, "weight_kept_percent": 97, "on_the_dopant_percent": 2.8}, "free_electrons": {"with_the_dopant": {"fermi_level_above_the_conduction_edge_eV": 1.384, "fermi_level_above_the_valence_edge_eV": 2.014, "absorption_edge's_rise_eV": 1.478, "optical_mass_in_electron_masses": 0.271, "unscreened_plasma_energy_eV": 2.38}, "undoped_in_a_uniform_background": {"gap_change_eV": -0.037, "fermi_level_above_the_conduction_edge_eV": 1.399, "absorption_edge's_rise_eV": 1.479, "optical_mass_in_electron_masses": 0.27, "unscreened_plasma_energy_eV": 2.38}, "undoped_with_rigid_bands": {"fermi_level_above_the_conduction_edge_eV": 1.391, "absorption_edge's_rise_eV": 1.508, "optical_mass_in_electron_masses": 0.271, "unscreened_plasma_energy_eV": 2.38, "states_at_the_fermi_level_per_eV_cm3": 5.5e+21}}, "band_at_the_fermi_surface": {"slope_over_the_undoped_band's": 1.0, "at_each_pair_of_k_points": [0.97, 1.01, 1.0, 1.0], "with_only_the_seven_nearest_put_down_to_the_array": 0.99, "with_the_array's_own_slowing": 0.97, "weight_kept_percent": 95, "on_the_dopant_percent": 4.2, "mostly_in_its_shell": "s", "on_the_replaced_atom_when_undoped_percent": 3.1}, "scattering_potential_for_electrons_eV_ang3": 37.0}, "LAK, a meta-GGA made for gaps and bonding": {"k_mesh": "6×6×6, shifted off Γ", "spin": "It was run without spin.", "outcome": "Each dopant gives 1 free electron to the host's conduction band, or 1.1×10²¹ cm⁻³.", "gap_change_eV": -0.025, "conduction_edge": {"shift_eV": -0.146, "weight_kept_percent": 99, "on_the_dopant_percent": 2.5}, "valence_edge": {"shift_eV": -0.121, "weight_kept_percent": 97, "on_the_dopant_percent": 2.7}, "free_electrons": {"with_the_dopant": {"fermi_level_above_the_conduction_edge_eV": 1.308, "fermi_level_above_the_valence_edge_eV": 1.872, "absorption_edge's_rise_eV": 1.384, "optical_mass_in_electron_masses": 0.269, "unscreened_plasma_energy_eV": 2.39}, "undoped_in_a_uniform_background": {"gap_change_eV": -0.014, "fermi_level_above_the_conduction_edge_eV": 1.318, "absorption_edge's_rise_eV": 1.405, "optical_mass_in_electron_masses": 0.269, "unscreened_plasma_energy_eV": 2.39}, "undoped_with_rigid_bands": {"fermi_level_above_the_conduction_edge_eV": 1.318, "absorption_edge's_rise_eV": 1.419, "optical_mass_in_electron_masses": 0.268, "unscreened_plasma_energy_eV": 2.39, "states_at_the_fermi_level_per_eV_cm3": 5.4e+21}}, "band_at_the_fermi_surface": {"slope_over_the_undoped_band's": 1.0, "at_each_pair_of_k_points": [0.97, 1.0, 1.0, 1.0], "with_only_the_seven_nearest_put_down_to_the_array": 0.99, "with_the_array's_own_slowing": 0.96, "weight_kept_percent": 94, "on_the_dopant_percent": 4.3, "mostly_in_its_shell": "s", "on_the_replaced_atom_when_undoped_percent": 2.9}, "scattering_potential_for_electrons_eV_ang3": 40.0}}, "run_times": ["PBEsol relaxation of a doped cell in VASP, 6 runs (64 atoms): 255 to 531 s each on 8 vCPUs (AMD EPYC).", "r²SCAN relaxation of a doped cell in VASP, 2 runs (64 atoms): 937 to 4,610 s each on 32 vCPUs (AMD EPYC).", "r²SCAN relaxation of a doped cell in VASP (32 atoms): 362 s on 8 vCPUs (AMD EPYC).", "r²SCAN bands of the doped cell in VASP (32 atoms): 719 s on 16 vCPUs (AMD EPYC).", "r²SCAN stress of the doped cell in VASP (32 atoms): 1,014 s on 16 vCPUs (AMD EPYC).", "r²SCAN stress of the undoped cell in VASP (32 atoms): 982 s on 16 vCPUs (AMD EPYC).", "r²SCAN bands of the undoped cell in VASP (32 atoms): 866 s on 16 vCPUs (AMD EPYC).", "r²SCAN bands of the undoped cell with carriers in a uniform background in VASP (32 atoms): 620 s on 16 vCPUs (AMD EPYC).", "TASK bands of the doped cell in VASP (32 atoms): 790 s on 16 vCPUs (AMD EPYC).", "TASK bands of the undoped cell in VASP (32 atoms): 828 s on 16 vCPUs (AMD EPYC).", "TASK bands of the undoped cell with carriers in a uniform background in VASP (32 atoms): 881 s on 16 vCPUs (AMD EPYC).", "LAK bands of the doped cell in VASP (32 atoms): 735 s on 16 vCPUs (AMD EPYC).", "LAK bands of the undoped cell in VASP (32 atoms): 733 s on 16 vCPUs (AMD EPYC).", "LAK bands of the undoped cell with carriers in a uniform background in VASP (32 atoms): 750 s on 16 vCPUs (AMD EPYC).", "HSE06 bands of the doped cell in VASP (32 atoms): 1,640 s on 32 vCPUs (AMD EPYC).", "HSE06 bands of the undoped cell in VASP (32 atoms): 1,824 s on 32 vCPUs (AMD EPYC).", "HSE06 bands of the undoped cell with carriers in a uniform background in VASP (32 atoms): 1,968 s on 32 vCPUs (AMD EPYC)."]}